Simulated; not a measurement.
{"formula": "LaMg2Al10", "space_group": "Fmmm", "property": "relaxed structure and formation energy", "method": {"name": "r²SCAN", "program": "dft", "known_error": "On alloys and other crystals with few anions or none in our tests, it missed measured formation enthalpies by 0.05 eV per atom and volumes by 1.5% on average. Its competing phases and elements may have used any of our builds. Put on one zero, their energies agreed within 0.13 meV per atom in nine of ten, but about one magnetic run in fifty ended in another state."}, "notes": ["A learned potential took the relaxation's first steps, and DFT finished it. No distortion of lower symmetry was looked for, except any that an order of spins or orbitals brings, so the crystal may be unstable against one.", "The hull is built from a list of measured and predicted phases of these elements, in the same method. Most of those were relaxed by a learned potential and then loosely by DFT, which in a few left the potential's cell as it was.", "The states at the Fermi level are averaged over about 0.1 eV.", "A label such as Al1 counts that element's sites, in the structure's order.", "The formation energy is relative to double hcp La, hcp Mg and fcc Al.", "Our list of phases has no other structure of this formula, so none was compared."], "structure": {"cell": {"a": 5.511, "b": 13.224, "c": 13.356}, "sites": [["La", "4a", 0, 0, 0], ["Mg", "8d", 0.25, 0, 0.25], ["Al", "8e", 0.25, 0.25, 0], ["Al", "16m", 0, 0.1141, 0.3923], ["Al", "16m", 0, 0.1818, 0.1758]], "relaxed_in": "r²SCAN", "before_relaxation": {"source": "a calculated one from the Alexandria database", "space_group": "Fmmm", "cell": {"a": 5.588, "b": 13.2, "c": 13.513}, "sites": [["La", "4a", 0, 0, 0], ["Mg", "8d", 0.25, 0, 0.25], ["Al", "8e", 0.25, 0.25, 0], ["Al", "16m", 0, 0.1119, 0.3941], ["Al", "16m", 0, 0.1828, 0.1745]]}}, "values": {"formation_energy_eV_per_atom": -0.078, "energy_above_hull_meV_per_atom": 77, "cohesive_energy_eV_per_atom": 3.41, "band_gap_eV": 0.0, "states_at_fermi_level_per_eV_per_atom": 0.44, "unenhanced_sommerfeld_coefficient_mJ_per_K2_per_mol_of_atoms": 1.04, "density_g_per_cm3": 3.12, "volume_Å3_per_atom": 18.72, "magnetic_order": "none", "dimensions_of_bonding": 3, "is_polar": false, "nearest_neighbours_Å": {"Al–Al": 2.68, "Mg–Mg": 2.76, "La–Al": 3.36}, "neighbours": {"La": "16 Al (4 at 3.36, 8 at 3.46 and 4 at 3.58 Å) and 4 Mg at 3.61 Å", "Mg": "2 Mg at 2.76 Å, 8 Al (4 at 2.79 and 4 at 2.94 Å) and 2 La at 3.61 Å [icosahedron]", "Al1": "10 Al (4 at 2.68, 2 at 2.76 and 4 at 2.87 Å) and 2 La at 3.58 Å [icosahedron]", "Al2": "8 Al at 2.68 to 3.04 Å, 2 Mg at 2.79 Å and 2 La at 3.46 Å [distorted icosahedron]", "Al3": "9 Al at 2.68 to 3.29 Å, 2 Mg at 2.94 Å and 1 La at 3.36 Å"}, "lowest_mixture_of_other_formulas": [{"formula": "MgAl2", "space_group": "P6_3/mmc", "share_of_atoms": 0.462, "formation_energy_eV_per_atom": -0.012, "structure_is_from": "the Materials Project"}, {"formula": "La3Al11", "space_group": "Immm", "share_of_atoms": 0.359, "formation_energy_eV_per_atom": -0.414, "structure_is_from": "the Materials Project"}, {"formula": "Al", "share_of_atoms": 0.179}], "energy_above_that_mixture_meV_per_atom": 77}, "notes_on_the_results": {"notes": ["No moments survive from a start with parallel spins."]}, "run_times": {"relaxation_and_ground_state": ["The learned potential PET-MAD, first guess at the structure, which DFT may not use (13 atoms): 14 s on 4 vCPUs (AMD EPYC).", "r²SCAN single point, 2 runs (13 atoms): 11 s (160 k-points, light settings) and 16 s (45 k-points, spin-polarised) on 4 vCPUs (Intel Xeon).", "r²SCAN single point, 2 runs (13 atoms): 8 s (160 k-points, spin-polarised, light settings) and 11 s (360 k-points) on 16 vCPUs (Intel Xeon).", "r²SCAN relaxation, 2 runs (13 atoms): 17 s (160 k-points, 6 steps) and 17 s (360 k-points, 5 steps) on 16 vCPUs (Intel Xeon).", "r²SCAN single point with band energies (13 atoms, 180 k-points, bands at 160 k-points): 9 s on 16 vCPUs (Intel Xeon).", "Together these used 19 vCPU-minutes."]}}